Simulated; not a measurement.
{"formula": "SrCaMgAsP", "space_group": "Cmc2_1", "property": "electric field gradients and quadrupole couplings", "method": {"name": "r²SCAN+rVV10", "program": "dft", "known_error": "In our tests on 74 crystals, 83 quadrupole couplings of various elements lay typically 10% from the measured ones, and within 25% four times in five, though small ones can be far off."}, "notes": ["The gradients are for atoms at rest. Vzz is the tensor's principal value of largest size. A coupling is the size of eQVzz/h, for the isotope's tabulated quadrupole moment Q (Stone, IAEA, INDC(NDS)-0833, 2021).", "The remaining notes are on the crystal's structure and ground state.", "The gap in r²SCAN+rVV10 is typically 20 to 30% too narrow, by our tests."], "values": {"sites": {"Sr": {"Vzz_1e21_V_per_m2": 4.08, "asymmetry": 0.42, "isotope": "87Sr", "quadrupole_coupling_size_MHz": 30.1, "highest_NQR_line_MHz": 4.94}, "Ca": {"Vzz_1e21_V_per_m2": 1.94, "asymmetry": 0.34, "isotope": "43Ca", "quadrupole_coupling_size_MHz": 1.91, "highest_NQR_line_MHz": 0.405}, "Mg": {"Vzz_1e21_V_per_m2": 0.95, "asymmetry": 0.49, "isotope": "25Mg", "quadrupole_coupling_size_MHz": 4.57, "highest_NQR_line_MHz": 1.31}, "As": {"Vzz_1e21_V_per_m2": 4.85, "asymmetry": 0.62, "Vzz_axis": "at 59° to its shortest bond (to Mg)", "isotope": "75As", "quadrupole_coupling_size_MHz": 36.5, "highest_NQR_line_MHz": 19.4}, "P": {"Vzz_1e21_V_per_m2": 2.17, "asymmetry": 0.07}}}, "structure": {"cell": {"a": 4.328, "b": 16.911, "c": 6.91}, "sites": [["Sr", "4a", 0, 0.1967, 0], ["Ca", "4a", 0, 0.0266, 0.2957], ["Mg", "4a", 0, 0.4052, 0.1354], ["As", "4a", 0, 0.1697, 0.5337], ["P", "4a", 0, 0.4443, 0.5052]], "relaxed_in": "r²SCAN+rVV10", "starting_structure": "a calculated one from the Open Quantum Materials Database"}, "ground_state": {"method": "r²SCAN+rVV10", "program": "dft", "energy_above_hull_meV_per_atom": 1, "magnetic_order": "none"}, "notes_on_the_results": {"notes": ["By Löwdin's projections, As's p orbital along the axis of Vzz holds 1.45 electrons, and the two across it 1.50 each on average. These counts move charge from anions to cations, so they compare only between sites with like neighbours, and to about 0.03 electron. In our tests an imbalance of under 0.2 electron followed the gradient poorly."]}, "run_times": {"this_property": ["r²SCAN+rVV10 single point with electric field gradients (10 atoms, 162 k-points): 28 s on 4 vCPUs (AMD EPYC).", "r²SCAN+rVV10 single point (10 atoms, 162 k-points): 39 s on 4 vCPUs (AMD EPYC).", "Together these used 4.5 vCPU-minutes."]}}